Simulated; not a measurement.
{"formula": "CaTa2O6", "space_group": "Pnma", "property": "the electronic and static permittivities, Born charges and optical vibrations at Γ", "method": {"name": "the dielectric response, starting from the crystal as relaxed in revPBE+D3", "program": "our DFT code", "run_in": "revPBE+D3", "as_run": ["Our DFT code calculated the response to a field and the vibrations at Γ by perturbation theory in revPBE+D3, for the relaxed crystal."], "by_quantity": ["birefringence: revPBE+D3, of the electrons alone, at long wavelengths; in size", "refractive index: revPBE+D3, of the electrons alone, at long wavelengths"], "in_general": "Perturbation theory gives the electronic permittivity and, except in most magnets, the Born charges. Where it can't take the ground state's functional, another stands in. Harmonic vibrations give the ions' part. Against measurements, r²SCAN's electronic permittivity was typically 5% off (HSE06's 2%), at worst 31% high or 66% low, and the top frequency 3%. Across 120 crystals, r²SCAN's static permittivity was typically 4% off below 20, and 21% above. Our DFT code gives the electrons' response and force constants. A repeat uses VASP. Our own scripts take slopes where runs give only forces or Berry phases, impose symmetry and sum rules, find the modes, and apply Gonze and Lee's formulas."}, "notes": ["Our DFT code calculated the response to a field and the vibrations at Γ by perturbation theory in revPBE+D3, for the relaxed crystal."], "structure": {"cell": {"a": 11.117, "b": 7.527, "c": 5.37}, "sites": [["Ca", "4c", 0.0413, 0.25, 0.0421], ["Ta", "8d", 0.1413, 0.5059, 0.5381], ["O", "4c", 0.1459, 0.25, 0.4479], ["O", "4c", 0.3778, 0.25, 0.1677], ["O", "8d", 0.025, 0.5424, 0.2698], ["O", "8d", 0.2115, 0.062, 0.873]], "relaxed_in": "revPBE+D3", "starting_structure": "a measured one from the Crystallography Open Database"}, "values": {"electronic_permittivity": 4.89, "static_permittivity": 43.0, "refractive_index": 2.211, "birefringence": 0.21, "lowest_optical_vibration_at_Γ_in_cm⁻¹": 47, "highest_vibration_at_Γ_without_the_longitudinal_shift_in_cm⁻¹": 883, "highest_vibration_at_Γ_with_the_longitudinal_shift_in_cm⁻¹": 883}, "notes_on_the_results": {"notes": ["Electronic permittivity ε∞, with the ions held: 5.01 along a, 5.29 along b and 4.37 along c, with a mean of 4.89. Well below the gap and above the vibrations, the mean gives a refractive index of 2.211, and the birefringence is 0.210.", "Born charges in e, as means over directions: Ca +2.68 (principal values +2.34, +2.44 and +3.25), Ta +6.90 (principal values +5.26, +7.43 and +8.00), O1 −2.95 (principal values −6.08, −1.58 and −1.20), O2 −2.92 (principal values −5.67, −1.79 and −1.30), O3 −2.55 (principal values −3.80, −2.19 and −1.68), O4 −2.75 (principal values −5.30, −1.78 and −1.16).", "Static permittivity, with the ions free and the cell held: 44.7 along a, 67.9 along b and 16.6 along c, with a mean of 43.0. Of the 38.1 that the ions add to the mean, 12.2 comes from the vibration at 118 cm⁻¹ (kinetic energy 62% Ta, 27% O and 10% Ca), 5.53 from that at 197 cm⁻¹ (52% O and 47% Ca) and 4.74 from that at 101 cm⁻¹ (64% Ta, 22% O and 13% Ca). The polar vibrations' mean frequency, weighted by what each adds and taken over inverse squares, is 147 cm⁻¹.", "Optical vibrations at Γ, without the longitudinal shift, run from 47 to 883 cm⁻¹, and number 105. The lowest one's kinetic energy is 93% Ta, and the highest one's 99% O. With the field that a long polar wave brings, the polar vibrations reach 871 cm⁻¹ at most, so the highest frequency is still the 883 of one that isn't polar."]}, "run_times": {"this_calculation": ["Our DFT code, revPBE+D3 DFPT Γ-point phonons, permittivity and Born charges with their ground state (36 atoms, 24 k-points, 128-point k-mesh for the field's response in a reduced basis): 13 min on 16 vCPUs (Intel Xeon)."]}}